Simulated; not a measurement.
{"formula": "PtS2", "space_group": "P-3m1", "property": "the electronic and static permittivities, Born charges and optical vibrations at Γ", "method": {"name": "the dielectric response, starting from the crystal as relaxed in B3LYP", "program": "our DFT code", "run_in": "B3LYP", "by_quantity": ["birefringence: B3LYP, of the electrons alone, at long wavelengths; in size", "refractive index: B3LYP, of the electrons alone, at long wavelengths"], "in_general": "Perturbation theory gives the electronic permittivity and, except in most magnets, the Born charges. Where it can't take the ground state's functional, another stands in. Harmonic vibrations give the ions' part. Against measurements, r²SCAN's electronic permittivity was typically 5% off (HSE06's 2%), at worst 31% high or 66% low, and the top frequency 3%. Across 120 crystals, r²SCAN's static permittivity was typically 4% off below 20, and 21% above. Our DFT code gives the electrons' response and force constants. A repeat uses VASP. Our own scripts take slopes where runs give only forces or Berry phases, impose symmetry and sum rules, find the modes, and apply Gonze and Lee's formulas."}, "caution": "Some of these results are doubtful; see the notes after them.", "structure": {"cell": {"a": 3.584, "c": 9.375}, "sites": [["Pt", "1a", 0, 0, 0], ["S", "2d", "1/3", "2/3", 0.1324]], "relaxed_in": "B3LYP", "starting_structure": "a measured one from the Crystallography Open Database"}, "values": {"electronic_permittivity": 6.04, "static_permittivity": 6.7, "refractive_index": 2.458, "birefringence": 1.476, "lowest_optical_vibration_at_Γ_in_cm⁻¹": 300, "highest_vibration_at_Γ_without_the_longitudinal_shift_in_cm⁻¹": 332, "highest_vibration_at_Γ_with_the_longitudinal_shift_in_cm⁻¹": 332}, "notes_on_the_results": {"notes": ["Our DFT code calculated the response to a field and the vibrations at Γ by perturbation theory in B3LYP, for the relaxed crystal. The field's k-mesh was a little too coarse. So the response is corrected by two thirds of the change that r²SCAN shows from that mesh to a converged one, since HSE06's electronic permittivity changed by about that share in our tests. Uncorrected, its mean is 6.01.", "Electronic permittivity ε∞, with the ions held: 8.12 in the plane of a and b and 1.89 along c, with a mean of 6.04. Well below the gap and above the vibrations, the mean gives a refractive index of 2.458, and the birefringence is 1.476, with the lower index for a field along c.", "Born charges in e, as means over directions: Pt +2.10 (principal values +0.01, +3.14 and +3.14), S −1.05 (principal values −1.57, −1.57 and −0.01).", "Static permittivity, with the ions free and the cell held: 9.12 in the plane of a and b and 1.89 along c, with a mean of 6.71. Of the 0.67 that the ions add to the mean, 0.67 comes from the vibration at 311 cm⁻¹ (kinetic energy 75% S and 25% Pt). The polar vibrations' mean frequency, weighted by what each adds and taken over inverse squares, is 311 cm⁻¹.", "Optical vibrations at Γ, without the longitudinal shift, in cm⁻¹: 300 (×2), 311* (×2), 331, 332*. Those marked * are infrared-active. The lowest one's kinetic energy is 100% S, and the highest one's 75% S and 25% Pt. With the field that a long polar wave brings, the highest frequency in any direction is 332 cm⁻¹."], "on_the_method": {"caveats": ["Our DFT code calculated the response to a field and the vibrations at Γ by perturbation theory in B3LYP, for the relaxed crystal. The field's k-mesh was a little too coarse. So the response is corrected by two thirds of the change that r²SCAN shows from that mesh to a converged one, since HSE06's electronic permittivity changed by about that share in our tests.", "Its layers, chains or molecules are all but unbound in this functional, so its volume probably depends on where the relaxation stopped."]}}, "run_times": {"this_calculation": ["Our DFT code, B3LYP DFPT Γ-point phonons with their ground state (3 atoms, 144 k-points): 5.5 min on 16 vCPUs (Intel Xeon).", "Our DFT code, B3LYP single point (3 atoms, 50 k-points): 8 s on 16 vCPUs (AMD EPYC).", "Our DFT code, B3LYP DFPT permittivity and Born charges with their ground state (3 atoms, 50 k-points): 48 s on 16 vCPUs (AMD EPYC).", "Our DFT code, B3LYP DFPT permittivity and Born charges with their ground state (3 atoms, 192 k-points): 1.8 min on 32 vCPUs (Intel Xeon).", "Our DFT code, r²SCAN DFPT permittivity and Born charges with their ground state, 3 runs (3 atoms): from 8 s (50 k-points) to 2.1 min (144 k-points, 896-point k-mesh for the field's response in a reduced basis) on 4 vCPUs (AMD EPYC), summing to 2.6 min.", "Together these used 2.8 vCPU-hours."]}}